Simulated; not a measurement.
{"material": "amorphous Al₆₂Si₃₈ oxide", "family": "amorphous high-κ oxides", "design": {"base": "Al", "second": "Si", "second_percent": 38, "third": null, "third_percent": 0, "fourth": null, "fourth_percent": 0, "nitrogen": 0}, "nominal_atomic_percent": {"Al": 23.05, "O": 62.83, "Si": 14.13}, "method": "One cell of this glass, which learned potentials quenched from the melt and DFT then relaxed. One cell's values scatter about the glass's. Springs kept the hot anions from pairing. So fast a quench leaves more disorder than a real glass has, and the composition may really crystallise or unmix. VASP then calculated the cells in r²SCAN+rVV10 at one k-point, without spin. A cell counts as relaxed if no force is over 0.15 eV/Å. A learned potential proposes how the ions follow a strain or a field, and directions in which it slides are pinned. That can leave one cell's modulus a fifth too high. The moduli are Voigt's averages, an upper bound. Neighbours are counted within 1.32 times the cation's usual distance to its three nearest anions, and their means are over the cations. The mean bond length averages each kind of bond's median. The formation energy is from the elements' crystals and molecules, whose runs had their own cutoff and k-meshes, with no correction. The electrons' responses are plain r²SCAN's. The spectrum is of independent electrons on a finer mesh, with the empty bands raised by HSE06's shift. Tauc's line is fitted where α is 30,000 to 200,000 per cm, and no gap is given where it ends well below the cells' lowest transitions. The index is at 633 nm, from ε∞ in a finite field, with that spectrum's dispersion.", "check_against_measurements": {"summary": "Against measurements on dense films and bulk glasses of oxides and oxynitrides, this method's mean error, and its root-mean-square error in a change, were: density 1% low and 5% (45 cases); Young's modulus 18% low and 21% (29 cases); index 1% high and 3% (34 cases); dielectric constant κ 3% low and 37% (76 cases); Tauc gap 13% low and 23% (31 cases, and 1 with no value). Over amorphous materials of all sorts, they were 1% high and 2% for 50 bond lengths, and 1% high and 13% for 53 coordination numbers. No formation energy or thermal conductivity was compared.", "properties": {"density": {"bar": "met", "least_change_taken_as_resolved": "12%"}, "Young's modulus": {"bar": "missed, with an error in a change of 21% (23% among films), against a bar of 11% and 64% for predicting no change", "least_change_taken_as_resolved": "26%"}, "refractive index": {"bar": "missed, with an error in a change of 4.1% among films, against a bar of 3.5% and 19% for predicting no change", "least_change_taken_as_resolved": "7%"}, "dielectric constant κ": {"bar": "missed, with an error in a change of 37% (45% among films), against a bar of 15% and 90% for predicting no change", "least_change_taken_as_resolved": "57%"}, "Tauc gap": {"bar": "missed, with an error in a change of 23%, against a bar of 9% and 39% for predicting no change", "least_change_taken_as_resolved": "26%"}, "mean bond length": {"bar": "missed, with an error in a change of 2.7% among films, against a bar of 2% and 22% for predicting no change", "least_change_taken_as_resolved": "4%"}, "mean coordination number": {"bar": "missed, with an error in a change of 13% (15% among films), against a bar of 10% and 69% for predicting no change", "least_change_taken_as_resolved": "17%"}}}, "atoms_in_the_cell": {"Al": 24, "O": 64, "Si": 14}, "density_g_per_cm3": 2.856, "youngs_modulus_gpa": 129.154, "mean_coordination": 4.368, "mean_bond_length_angstrom": 1.735, "formation_energy_ev_per_atom": -3.105, "static_dielectric_constant": 6.43, "refractive_index": 1.607, "tauc_gap_ev": 6.148, "bulk_modulus_gpa": 73.605, "shear_modulus_gpa": 53.478, "electronic_dielectric_constant": 2.55, "hse06_gap_between_levels_at_gamma_ev": 5.796, "failures": [], "structure_from_the_learned_potential": {"cubic_cell_side_angstrom": 10.646, "positions_angstrom": {"Al": [[3.387, 1.434, 0.25], [0.063, 7.686, 5.106], [9.725, 3.906, 1.401], [3.509, 3.689, 5.302], [9.562, 9.475, 2.899], [7.095, 2.11, 1.474], [4.665, 5.291, 8.077], [9.384, 4.692, 5.097], [1.653, 1.091, 5.523], [6.678, 3.5, 4.237], [4.076, 4.657, 0.082], [0.607, 0.648, 0.551], [8.332, 6.276, 3.202], [4.543, 3.688, 2.573], [9.743, 6.946, 1.104], [7.851, 3.981, 7.828], [7.756, 6.514, 9.612], [1.665, 9.504, 9.531], [6.268, 10.508, 0.08], [3.036, 2.648, 7.828], [1.464, 10.128, 3.355], [2.797, 7.178, 8.826], [2.73, 9.036, 6.418], [5.788, 7.753, 4.3]], "O": [[6.65, 1.411, 4.523], [9.021, 7.873, 2.392], [5.657, 0.878, 6.821], [4.757, 5.339, 1.615], [2.374, 4.548, 0.245], [4.723, 8.035, 1.524], [2.849, 2.177, 6.1], [0.054, 9.61, 10.299], [4.177, 2.916, 0.946], [0.077, 10.495, 2.045], [7.102, 7.06, 5.297], [6.257, 3.187, 2.525], [8.102, 4.909, 9.261], [8.636, 5.255, 6.632], [1.805, 7.585, 5.661], [5.297, 4.102, 9.527], [5.926, 9.993, 9.041], [9.084, 7.602, 10.212], [8.985, 9.636, 8.437], [1.33, 6.243, 9.054], [10.348, 1.671, 10.128], [9.553, 8.328, 6.238], [2.967, 3.193, 3.387], [2.823, 8.449, 10.391], [1.266, 1.325, 3.82], [9.578, 2.988, 7.986], [8.004, 4.669, 3.993], [9.916, 6.245, 4.41], [4.369, 9.276, 6.932], [2.263, 10.152, 5.162], [0.391, 1.039, 6.696], [7.975, 9.905, 0.23], [2.094, 0.422, 10.089], [3.987, 3.957, 7.168], [10.039, 3.136, 5.446], [0.397, 3.601, 2.523], [7.025, 9.428, 6.669], [10.564, 4.239, 10.322], [4.133, 1.882, 9.094], [7.771, 7.373, 7.911], [8.354, 10.253, 3.788], [6.246, 5.442, 7.348], [7.121, 3.258, 5.986], [4.993, 4.028, 4.397], [4.223, 7.151, 4.736], [8.449, 1.131, 6.497], [6.851, 2.551, 8.219], [6.54, 6.821, 2.872], [2.008, 8.743, 8.025], [0.26, 8.952, 3.936], [3.567, 6.593, 7.213], [4.056, 6.122, 9.546], [6.56, 6.774, 0.169], [2.647, 9.532, 2.237], [2.474, 5.092, 5.22], [1.891, 1.725, 1.388], [1.518, 2.984, 8.582], [8.936, 5.485, 1.656], [6.589, 0.484, 2.036], [5.838, 9.454, 3.987], [8.695, 2.579, 1.407], [0.708, 6.469, 0.929], [4.432, 10.498, 0.587], [6.335, 1.694, 10.539]], "Si": [[5.664, 6.719, 1.475], [5.674, 2.54, 9.301], [6.933, 1.651, 6.206], [9.128, 9.273, 9.989], [9.798, 2.03, 6.593], [1.591, 2.576, 2.757], [0.066, 2.929, 9.25], [3.06, 6.496, 5.631], [5.685, 10.01, 7.454], [3.617, 9.109, 1.054], [8.406, 8.814, 7.201], [6.826, 0.003, 3.59], [7.386, 6.314, 6.664], [1.162, 5.444, 10.426]]}}, "structure_relaxed_by_dft": {"cubic_cell_side_angstrom": 10.628, "positions_angstrom": {"Al": [[3.379, 1.431, 0.25], [0.069, 7.674, 5.099], [9.705, 3.904, 1.401], [3.514, 3.672, 5.296], [9.538, 9.478, 2.905], [7.084, 2.109, 1.467], [4.665, 5.284, 8.063], [9.389, 4.681, 5.081], [1.647, 1.083, 5.512], [6.679, 3.484, 4.235], [4.071, 4.641, 0.079], [0.602, 0.649, 0.548], [8.317, 6.273, 3.205], [4.545, 3.687, 2.571], [9.734, 6.949, 1.113], [7.833, 3.975, 7.791], [7.753, 6.49, 9.593], [1.655, 9.484, 9.513], [6.256, 10.487, 0.088], [3.025, 2.648, 7.817], [1.455, 10.116, 3.349], [2.794, 7.163, 8.803], [2.724, 9.013, 6.402], [5.781, 7.747, 4.29]], "O": [[6.631, 1.433, 4.537], [9.004, 7.873, 2.396], [5.619, 0.874, 6.811], [4.75, 5.331, 1.611], [2.369, 4.536, 0.247], [4.715, 8.021, 1.523], [2.839, 2.171, 6.092], [0.055, 9.588, 10.293], [4.175, 2.909, 0.941], [0.068, 10.49, 2.044], [7.098, 7.06, 5.28], [6.258, 3.193, 2.517], [8.087, 4.882, 9.241], [8.634, 5.249, 6.611], [1.802, 7.564, 5.648], [5.292, 4.088, 9.502], [5.911, 9.97, 9.035], [9.066, 7.589, 10.2], [8.962, 9.636, 8.432], [1.328, 6.222, 9.021], [10.321, 1.658, 10.097], [9.549, 8.314, 6.237], [2.969, 3.19, 3.376], [2.819, 8.43, 10.368], [1.263, 1.327, 3.811], [9.556, 2.983, 7.963], [8.001, 4.657, 3.984], [9.905, 6.24, 4.397], [4.362, 9.237, 6.921], [2.266, 10.131, 5.146], [0.39, 1.016, 6.69], [7.956, 9.891, 0.248], [2.091, 0.419, 10.067], [3.993, 3.944, 7.156], [10.035, 3.119, 5.429], [0.395, 3.612, 2.522], [7.012, 9.415, 6.659], [10.539, 4.234, 10.31], [4.118, 1.872, 9.075], [7.763, 7.363, 7.904], [8.334, 10.256, 3.801], [6.243, 5.433, 7.331], [7.127, 3.275, 5.991], [4.994, 4.017, 4.397], [4.221, 7.124, 4.716], [8.428, 1.122, 6.491], [6.834, 2.523, 8.178], [6.536, 6.817, 2.866], [2.008, 8.726, 8.008], [0.251, 8.951, 3.941], [3.565, 6.573, 7.194], [4.047, 6.106, 9.531], [6.55, 6.758, 0.159], [2.632, 9.519, 2.23], [2.462, 5.062, 5.217], [1.887, 1.727, 1.38], [1.508, 2.99, 8.563], [8.925, 5.485, 1.653], [6.565, 0.495, 2.044], [5.816, 9.45, 3.992], [8.689, 2.566, 1.398], [0.717, 6.476, 0.923], [4.424, 10.483, 0.589], [6.334, 1.686, 10.514]], "Si": [[5.658, 6.707, 1.47], [5.663, 2.523, 9.277], [6.91, 1.669, 6.242], [9.109, 9.259, 9.981], [9.781, 2.014, 6.578], [1.587, 2.579, 2.751], [0.052, 2.927, 9.23], [3.055, 6.47, 5.612], [5.67, 9.987, 7.445], [3.607, 9.093, 1.051], [8.398, 8.806, 7.194], [6.803, 0.023, 3.603], [7.385, 6.309, 6.647], [1.159, 5.436, 10.405]]}}, "run_times": ["melt and quench on the learned potential PET-MAD-S 1.6, 3 runs (97 atoms): 4,345 to 4,483 s each on 4 vCPUs (Intel Xeon).", "r²SCAN+rVV10 relaxation in VASP, 6 runs (97 to 102 atoms): 264 to 359 s each on 16 vCPUs (AMD EPYC, Intel Xeon).", "r²SCAN response to a field in VASP, 4 runs (97 to 102 atoms): 724 to 1,826 s each on 16 vCPUs (AMD EPYC, Intel Xeon).", "r²SCAN response to a field in VASP (again, by damped steps, as the Born charges had missed their sum rule) (97 atoms): 860 s on 16 vCPUs (AMD EPYC).", "r²SCAN+rVV10 force constants in VASP, 4 runs (97 to 102 atoms): 426 to 778 s each on 16 vCPUs (AMD EPYC).", "r²SCAN+rVV10 elastic constants in VASP, 6 runs (97 to 102 atoms): 532 to 1,011 s each on 16 vCPUs (AMD EPYC, Intel Xeon).", "HSE06 levels in VASP, 4 runs (97 to 102 atoms): 115 to 125 s each on 16 vCPUs (AMD EPYC, Intel Xeon).", "r²SCAN optical spectrum in VASP, 4 runs (97 to 102 atoms): 314 to 638 s each on 16 vCPUs (AMD EPYC, Intel Xeon).", "melt and quench on the learned potential PET-MAD-S 1.6 (with VASP's single points, to correct its pressure), 3 runs (102 atoms): 2,758 to 7,194 s each on 4 vCPUs (AMD EPYC, Intel Xeon)."]}